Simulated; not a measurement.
{"formula": "Co2SeS", "space_group": "P2", "property": "altermagnetism and spin splitting", "method": {"name": "r²SCAN+rVV10", "program": "dft", "known_error": "Its classing of a given order agreed with a second analysis for all 137 antiferromagnets in our tests, so it is as sure as the calculated order and structure."}, "notes": ["The remaining notes are on the crystal's structure and ground state.", "Without a U, r²SCAN+rVV10 can turn an insulating sulfide or selenide with moments into a metal, as r²SCAN did GaV₄S₈ in our tests, though most such metals had no gap in HSE06 either.", "r²SCAN+rVV10 can give a metal moments that are too large, or that the real one lacks, and can choose the wrong order.", "r²SCAN puts the magnetic metals Cr, Fe and Co too low in energy beside many of their compounds, so this crystal's energy above the hull may be too high."], "values": {"is_altermagnet": false, "largest_spin_moment_within_a_sphere_μB": 1.69}, "structure": {"cell": {"a": 3.591, "b": 5.172, "c": 3.772, "beta": 90.3}, "sites": [["Co", "1a", 0, 0, 0], ["Co", "1d", 0.5, 0.0337, 0.5], ["Se", "1b", 0, 0.7337, 0.5], ["S", "1c", 0.5, 0.2551, 0]], "relaxed_in": "r²SCAN+rVV10", "starting_structure": "a calculated one from the Alexandria database"}, "ground_state": {"method": "r²SCAN+rVV10", "program": "dft", "energy_above_hull_meV_per_atom": 126, "magnetic_order": "antiferromagnetic"}, "notes_on_the_results": {"notes": ["In the calculated order, spins are opposed in half of the Co1–Co2 pairs at 2.61 Å and in all of the Co1–Co1 pairs at 3.59 Å. An element's sites are numbered as they come in the structure. The real crystal's pattern can be another.", "It isn't an altermagnet, since a translation takes one spin's atoms to the other's, which makes the two spins' bands the same at every k-point. None of the orders that were searched is one.", "The remaining notes are on the crystal's structure and ground state.", "The crystal's structure is within 0.1 Å of space group Pmm2.", "The crystal's relaxation began in space group Amm2 with 4 atoms in the primitive cell, and didn't keep that symmetry."]}}